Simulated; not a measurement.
{"formula": "C13H19NO4", "space_group": "P2_1", "property": "relaxed structure and formation energy", "method": {"name": "r²SCAN+rVV10", "program": "dft", "known_error": "On molecular and organic crystals with hydrogen in our tests, none with a Hubbard U, it put 14 formation energies 0.1 eV per atom below their measured enthalpies, and made volumes 5% too small, on average. Its competing phases and elements may have used any of our builds. Put on one zero, their energies agreed within 0.13 meV per atom in nine of ten, but about one magnetic run in fifty ended in another state."}, "notes": ["The hull is built from a list of measured and predicted phases of these elements, in the same method. Most of those were relaxed by a learned potential and then loosely by DFT, which in a few left the potential's cell as it was.", "The formation energy leaves out zero-point energy, which matters with so much hydrogen.", "The cohesive energy is relative to free atoms, and not to free molecules.", "An organic compound can lie far above the hull and still keep, since its bonds change only over high barriers.", "The groups are judged by their atoms' distances, and leave out bonds to metals.", "A label such as C1 counts that element's sites, in the structure's order.", "The formation energy is relative to graphite, H₂ molecules, O₂ molecules and N₂ molecules.", "Our list of phases has no other structure of this formula, so none was compared.", "In a crystal of molecules, the gap in r²SCAN+rVV10 was typically 35 to 45% narrower than by G₀W₀ in our tests."], "values": {"formation_energy_eV_per_atom": -0.278, "energy_above_hull_meV_per_atom": 179, "cohesive_energy_eV_per_atom": 4.62, "band_gap_eV": 3.79, "gap_is_direct": true, "least_direct_gap_eV": 3.79, "density_g_per_cm3": 1.43, "volume_Å3_per_atom": 7.92, "magnetic_order": "none", "covalent_groups_of_non_metals_per_formula_unit": {"C13H19NO4": 1}, "dimensions_of_bonding": 0, "is_polar": true, "nearest_neighbours_Å": {"H–O": 0.97, "C–H": 1.08, "C–C": 1.39, "C–N": 1.45}, "neighbours": {"C1 and C4": "1 H at 1.09 Å, 1 O at 1.42 to 1.43 Å and 2 C at 1.52 to 1.55 Å", "C2 and C13": "2 H at 1.09 to 1.10 Å (106 to 108° apart), 1 O at 1.42 to 1.43 Å and 1 C at 1.52 Å (O–C–C 110 to 112°)", "C3 and C8": "1 H at 1.10 Å, 1 N at 1.47 Å and 2 C at 1.52 to 1.54 Å", "C5, C6, C7, C10 and C12": "1 H at 1.08 to 1.09 Å and 2 C at 1.39 to 1.40 Å (C–C–C 119 to 121°)", "C9": "3 C (1 at 1.39, 1 at 1.40 and 1 at 1.51 Å)", "C11": "2 H at 1.09 and 1.10 Å (105° apart), 1 N at 1.45 Å and 1 C at 1.51 Å (N–C–C 114°)", "H1, H2, H4, H6, H8, H9, H10, H11, H13, H14, H15, H16, H17, H18 and H19": "1 C at 1.08 to 1.10 Å", "H3 and H5": "1 O at 0.99 Å, facing 1 O at 1.67 to 1.69 Å (O–H···O 168 to 175°)", "H7 and H12": "1 O at 0.97 to 0.98 Å, facing 1 O at 1.92 to 1.93 Å (O–H···O 137 to 147°)", "O1, O2, O3 and O4": "1 H at 0.97 to 0.99 Å and 1 C at 1.42 to 1.43 Å", "N": "3 C (1 at 1.45 and 2 at 1.47 Å)"}, "lowest_mixture_of_other_formulas": [{"formula": "C", "share_of_atoms": 0.297}, {"formula": "CH4", "space_group": "I-43m", "share_of_atoms": 0.27, "formation_energy_eV_per_atom": -0.258, "structure_is_from": "the Materials Project"}, {"formula": "H2O", "space_group": "R-3", "share_of_atoms": 0.243, "formation_energy_eV_per_atom": -1.067, "structure_is_from": "the Materials Project"}, {"formula": "NH3·H2O", "space_group": "Pbca", "share_of_atoms": 0.189, "formation_energy_eV_per_atom": -0.675}], "energy_above_that_mixture_meV_per_atom": 179}, "structure": {"cell": {"a": 9.46, "b": 6.056, "c": 10.247, "beta": 92.68}, "sites": [["C", "2a", 0.0573, 0, 0.3198], ["C", "2a", 0.0953, 0.2937, 0.1497], ["C", "2a", 0.1178, 0.0527, 0.1881], ["C", "2a", 0.1827, 0.0326, 0.4206], ["C", "2a", 0.2609, 0.6078, 0.8524], ["C", "2a", 0.2805, 0.7142, 0.9722], ["C", "2a", 0.2959, 0.7133, 0.7374], ["C", "2a", 0.317, 0.0268, 0.3412], ["C", "2a", 0.3344, 0.9287, 0.9788], ["C", "2a", 0.3495, 0.9272, 0.7435], ["C", "2a", 0.3609, 0.045, 0.1077], ["C", "2a", 0.3685, 0.0332, 0.8633], ["C", "2a", 0.4245, 0.8544, 0.3887], ["H", "2a", 0.0185, 0.8254, 0.8611], ["H", "2a", 0.0288, 0.6123, 0.6574], ["H", "2a", 0.0565, 0.2567, 0.6106], ["H", "2a", 0.0639, 0.953, 0.1114], ["H", "2a", 0.0986, 0.5659, 0.2604], ["H", "2a", 0.1405, 0.3248, 0.0547], ["H", "2a", 0.1795, 0.3518, 0.4272], ["H", "2a", 0.1821, 0.9002, 0.4928], ["H", "2a", 0.2171, 0.4422, 0.8475], ["H", "2a", 0.2535, 0.634, 0.0624], ["H", "2a", 0.283, 0.6291, 0.644], ["H", "2a", 0.3213, 0.6031, 0.312], ["H", "2a", 0.3684, 0.19, 0.3493], ["H", "2a", 0.3614, 0.2253, 0.0917], ["H", "2a", 0.3766, 0.0128, 0.6554], ["H", "2a", 0.4108, 0.1997, 0.868], ["H", "2a", 0.468, 0.8981, 0.4858], ["H", "2a", 0.4685, 0.0065, 0.1445], ["H", "2a", 0.5143, 0.8539, 0.3244], ["O", "2a", 0.006, 0.7788, 0.3159], ["O", "2a", 0.1593, 0.436, 0.2464], ["O", "2a", 0.1735, 0.2344, 0.4918], ["O", "2a", 0.3646, 0.6406, 0.3969], ["N", "2a", 0.2653, 0.9791, 0.2068]], "relaxed_in": "r²SCAN+rVV10", "before_relaxation": {"source": "a measured one from the Crystallography Open Database", "space_group": "P2_1", "cell": {"a": 9.696, "b": 6.137, "c": 10.413, "beta": 92.59}, "sites": [["C", "2a", 0.0583, 0, 0.3183], ["C", "2a", 0.0985, 0.2865, 0.1491], ["C", "2a", 0.1203, 0.0499, 0.1892], ["C", "2a", 0.1783, 0.032, 0.4193], ["C", "2a", 0.2624, 0.6191, 0.8564], ["C", "2a", 0.2818, 0.719, 0.9758], ["C", "2a", 0.2957, 0.7278, 0.7457], ["C", "2a", 0.3115, 0.0278, 0.3437], ["C", "2a", 0.3334, 0.9306, 0.9851], ["C", "2a", 0.3471, 0.9366, 0.7547], ["C", "2a", 0.3603, 0.04, 0.114], ["C", "2a", 0.3658, 0.037, 0.8732], ["C", "2a", 0.4165, 0.8587, 0.3935], ["H", "2a", 0.0017, 0.8163, 0.8626], ["H", "2a", 0.0188, 0.6031, 0.6653], ["H", "2a", 0.0398, 0.2582, 0.6225], ["H", "2a", 0.0742, 0.9545, 0.1223], ["H", "2a", 0.1066, 0.5399, 0.251], ["H", "2a", 0.1412, 0.3122, 0.0658], ["H", "2a", 0.1739, 0.3371, 0.4414], ["H", "2a", 0.1797, 0.9061, 0.4803], ["H", "2a", 0.226, 0.4756, 0.8509], ["H", "2a", 0.2597, 0.6425, 0.0515], ["H", "2a", 0.2834, 0.659, 0.6643], ["H", "2a", 0.3173, 0.6188, 0.3282], ["H", "2a", 0.355, 0.1756, 0.3462], ["H", "2a", 0.3549, 0.1998, 0.1021], ["H", "2a", 0.3698, 0.0124, 0.6789], ["H", "2a", 0.4014, 0.1811, 0.8779], ["H", "2a", 0.4512, 0.9011, 0.4808], ["H", "2a", 0.4554, 0.0045, 0.1461], ["H", "2a", 0.496, 0.8579, 0.337], ["O", "2a", 0.0092, 0.7809, 0.3143], ["O", "2a", 0.158, 0.4309, 0.2438], ["O", "2a", 0.1675, 0.23, 0.4911], ["O", "2a", 0.3605, 0.6464, 0.3981], ["N", "2a", 0.2641, 0.9757, 0.2106]]}}, "measured": ["Measured at 173 K: a = 9.696 Å, b = 6.137 Å, c = 10.413 Å and β = 92.59° (Journal of Organic Chemistry, 2012; COD 4027507). The relaxed volume is 5.3% smaller. In the measured cell, the relaxed fractional coordinates put every atom but H within 0.13 Å of its measured place, and every H within 0.28 Å. A measured place of H is often rough, above all where it was found with X-rays, which hardly see H and put it too near the atom that it is bonded to."], "notes_on_the_results": {"notes": ["DFT reaches this structure both by itself and after a learned potential has taken the relaxation's first steps. No distortion of lower symmetry was looked for, except any that an order of spins or orbitals brings, so the crystal may be unstable against one.", "Its volume ends 5% smaller than in the measured structure from which it began. The calculation leaves out thermal and zero-point expansion.", "The strongest bonds, judged by their lengths, form separate C₁₃H₁₉O₄N groups, and the shortest contact between those is H–O at 1.67 Å. Between atoms other than H it is O–O at 2.65 Å.", "No moments survive from a start with parallel spins.", "The band gap is direct, at a point near k = (0.44, 0.4, 0). The valence bands are as high at a point near k = (0, 0.3, 0), to within 0.01 eV. Here k is in the reciprocal axes of the conventional cell."]}, "run_times": {"relaxation_and_ground_state": ["The learned potential PET-MAD, first guess at the structure, which DFT may not use (74 atoms): 44 s on 4 vCPUs (AMD EPYC).", "r²SCAN+rVV10 single point, 2 runs (74 atoms, 18 k-points, spin-polarised): 19 s each on 16 vCPUs (Intel Xeon).", "r²SCAN+rVV10 relaxation, 3 runs (74 atoms): from 27 s (12 k-points, 11 steps) to 54 s (72 k-points, 2 steps) on 16 vCPUs (Intel Xeon), summing to 2.1 min.", "r²SCAN+rVV10 single point with band energies, 3 runs (74 atoms, 18 k-points): from 22 s (bands at 15 k-points) to 82 s (bands at 68 k-points) on 16 vCPUs (Intel Xeon), summing to 2.5 min.", "Together these used 86 vCPU-minutes."]}}